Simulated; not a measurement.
{"formula": "MgHfNb2N4", "space_group": "P2/m", "property": "Bader charges", "method": {"name": "r²SCAN, with Bader's analysis of the density", "program": "our DFT code", "known_error": "In our tests on over 100 crystals, our DFT code's and VASP's mean charges of an element differed by 0.01 e in the median, and by about 0.3 e at most, in perchlorates, where our DFT code's match a calculation with all the electrons."}, "notes": ["Sites are numbered by element in the order of the structure's list, and are given only where an element's atoms differ by 0.05 e or more.", "A Bader charge is not an oxidation state: in a salt it's usually smaller, and in an alloy it also counts how the atoms share the space.", "Our own script averages the atoms' charges, and gives any maximum of the density on a bond between two like atoms of a non-metal or metalloid to those atoms.", "Electrons between the atoms, as in an electride, count as an atom's unless the density has a maximum there.", "The values leave out spin–orbit coupling."], "structure": {"cell": {"a": 5.323, "b": 3.104, "c": 5.5, "beta": 108.8}, "sites": [["Mg", "1a", 0, 0, 0], ["Hf", "1e", 0.5, 0.5, 0], ["Nb", "1f", 0, 0.5, 0.5], ["Nb", "1g", 0.5, 0, 0.5], ["N", "2m", 0.2468, 0, 0.7569], ["N", "2n", 0.2476, 0.5, 0.2473]], "relaxed_in": "r²SCAN", "starting_structure": "a calculated one from the Alexandria database"}, "values": {"mean_charges_e": {"Mg": 1.73, "Hf": 2.23, "Nb": 1.86, "N": -1.92}, "charges_of_unlike_sites_e": {"Nb1": 1.91, "Nb2": 1.81}, "mean_basin_volumes_Å3": {"Mg": 4.5, "Hf": 10.3, "Nb": 11.2, "N": 12.2}}, "ground_state": {"method": "r²SCAN", "program": "our DFT code", "energy_above_hull_meV_per_atom": 100, "magnetic_order": "none"}, "run_times": {"this_property": ["Our DFT code, r²SCAN single point with Bader charges (8 atoms, 1,008 k-points): 19 s on 16 vCPUs (Intel Xeon)."]}}